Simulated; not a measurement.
{"material": "amorphous La₂Hf₂O₇", "defect": "O vacancy", "method": "These results are calculated by density functional theory, in the hybrid HSE06 unless a key names another functional. The film is modelled by 6 periodic cells, with no surface, which were chosen from 8 for a low energy and a wide gap. First the learned potential PET-MAD-S 1.6 quenched them from the melt at about 80 K/ps, with springs to keep hot anions from pairing. r²SCAN then aged each by keeping whichever of over 100 local disturbances lowered it, and r²SCAN+rVV10 relaxed it to zero stress. Plain r²SCAN then relaxed its atoms once more. Each site is a random O atom of a cell. The film only relaxes about the defect, and isn't melted or annealed with it. The search can move the defect by a bond or more, and to another place at each charge. Our plane-wave PAW DFT code relaxed each charge at fixed volume and spin, first in r²SCAN (500 eV) from distorted starts and from the neighbouring charges' structures, and then in HSE06 (450 eV) from the best of those, at Γ. Spin–orbit coupling and zero-point motion are left out. Charged cells have Kumagai and Oba's correction, and vertical levels that of Gake et al., both in our own code, with the film's dielectric constants from perturbation theory in r²SCAN, at Γ in one to three of its cells.", "known_error": "In our tests, mostly on vacancies, H and main-group guests in oxides and nitrides, a site's thermodynamic level in HSE06 moved by 0.05 eV in VASP at the same structures (root mean square), by 0.2 in a cell four times as large, and by 0.2 with 60% more starts, which moved a mean of six sites by 0.1. Most hardly moved, and a few by 1 eV or more. Those starts moved HSE06's vertical levels by 0.4 eV, and formation energies in both HSE06 and r²SCAN by 0.2, apart from two sites in Si₃N₄. Where we compared them, HSE06's gaps of such cells lay from about 1.5 eV under measured ones (SiO₂ and AlN) to about 1 over (Nb₂O₅), so whether a level near an edge is in a real film's gap isn't settled.", "check_against_measurements": "In HSE06, eleven vertical levels in amorphous oxides were 0.9 eV from measured absorption, photoemission and detrapping energies (root mean square), which misses our bar of 0.6, though an absorption also has the attraction that these leave out. The error in a change was 1.2 eV, against 2.1 for predicting none. HSE06's thermodynamic levels in two silicate glasses failed against redox potentials in melts: under 80% of pairs were in order, and changes were worse than predicting none. A melt compensates each charge and these cells don't, and the errors follow the defect's charge, by about 1 eV for each unit.", "definitions": "A level is the Fermi level at which two relaxed charges are equal in energy, whatever barrier lies between them. A vertical level keeps the atoms of its first charge, and has no attraction between electron and hole. Each method's edges are its own highest filled and lowest empty levels of the same cell with nothing added. They can be tail states, and they and the film's own traps can lie on the miscoordinated atoms that a fast quench leaves. U is the level at which a charge gains an electron less that at which it loses one. It is given only at sites where every carrier is on or beside the defect, so its mean needn't be the difference of the mean levels. A carrier counts as spread if under about half of it lies in a sphere of 15 atoms' volume. So small a cell can't hold a shallow, hydrogen-like state. A state with no unpaired electron is spin-restricted. Each method has its own state of each charge, which is the lowest that it found, except that one with a spread carrier has to be 0.7 eV lower to count, and one with a carrier trapped elsewhere 0.5 eV. Charges that weren't tried can be lower, as the film itself can trap further carriers. A bond is any contact within 0.45 Å of the covalent radii's sum that no third atom bridges at over 80°. Formation energies have the Fermi level at the method's own valence edge, and exchange atoms with O₂ molecules. They leave out what the glass itself gained, where undoing the defect shows a gain. That as first relaxed is of the vacancy where it was made, with no search. An atom's spin or share is that in its Voronoi cell.", "charges_tried": ["+2", "+1", "0", "−1", "−2"], "site": "6 of 6", "place_angstrom": [7.38, 6.99, 8.41], "bonds_of_the_O_that_was_there_in_r2scan": "Hf at 1.97, La at 2.33, La at 2.60, La at 2.67 Å", "the_host_cells_atoms_by_number_of_bonds_in_r2scan": {"Hf": {"5": 4, "6": 14, "7": 2}, "La": {"6": 4, "7": 9, "8": 5, "9": 2}, "O": {"2": 1, "3": 21, "4": 42, "5": 6}}, "structure_before_relaxing_made_from_the_r2scan_host": {"lattice_angstrom": [[11.973, 0.012, -0.016], [0.012, 11.508, 0.212], [-0.016, 0.212, 11.864]], "positions_angstrom": {"Hf1": [10.9, 8.78, 0.99], "Hf2": [3.92, 0.86, 1.84], "Hf3": [9.45, 5.46, 1.8], "Hf4": [9.27, 10.2, 3.89], "Hf5": [8.65, 1.18, 5.83], "Hf6": [4.25, 6.59, 11.87], "Hf7": [7.17, 8.14, 1.82], "Hf8": [6.09, 4.37, 1.38], "Hf9": [9.15, 7.22, 5.05], "Hf10": [11.03, 8.84, 9.64], "Hf11": [0.16, 7.12, 3.67], "Hf12": [0.61, 10.91, 2.6], "Hf13": [4.72, 2.57, 11.09], "Hf14": [8.32, 10.14, 11.08], "Hf15": [2.32, 0.95, 8.49], "Hf16": [7.51, 0.7, 1.78], "Hf17": [5.43, 7.11, 8.13], "Hf18": [0.5, 5.85, 0.44], "Hf19": [10.63, 4.83, 9.7], "Hf20": [2.55, 6.43, 5.72], "La21": [7.87, 6.75, 10.68], "La22": [3.52, 3.91, 7.59], "La23": [8.17, 9.4, 7.57], "La24": [10.73, 2.1, 3.0], "La25": [4.81, 10.02, 10.86], "La26": [6.11, 0.85, 8.06], "La27": [2.03, 1.14, 5.18], "La28": [2.38, 4.13, 2.82], "La29": [5.77, 9.95, 4.69], "La30": [3.11, 8.36, 2.64], "La31": [7.88, 4.62, 7.47], "La32": [3.19, 9.53, 7.08], "La33": [0.95, 2.59, 11.42], "La34": [10.92, 1.36, 8.3], "La35": [1.48, 6.65, 9.14], "La36": [11.65, 9.63, 6.37], "La37": [8.36, 2.73, 11.12], "La38": [5.54, 2.18, 4.71], "La39": [11.76, 4.17, 5.85], "La40": [5.72, 6.07, 4.36], "O41": [1.28, 5.56, 4.44], "O42": [7.33, 2.75, 6.08], "O43": [3.36, 7.13, 7.6], "O44": [3.71, 10.76, 5.29], "O45": [0.57, 4.78, 10.4], "O46": [0.65, 4.05, 1.26], "O47": [6.18, 4.0, 3.33], "O48": [9.81, 8.0, 6.74], "O49": [10.39, 4.13, 7.82], "O50": [10.37, 5.54, 11.78], "O51": [1.6, 6.52, 2.13], "O52": [5.59, 8.24, 2.98], "O53": [10.62, 2.73, 10.26], "O54": [3.95, 7.62, 4.88], "O55": [0.37, 1.1, 1.44], "O56": [0.27, 11.3, 4.45], "O57": [4.21, 1.91, 6.73], "O58": [7.97, 4.56, 0.73], "O59": [7.68, 6.02, 5.65], "O60": [5.67, 0.47, 2.84], "O61": [3.89, 11.07, 8.88], "O62": [7.95, 8.91, 4.85], "O63": [5.5, 5.18, 7.59], "O64": [4.57, 0.56, 11.78], "O65": [6.98, 10.54, 9.57], "O66": [6.76, 0.09, 5.89], "O67": [8.96, 8.67, 9.75], "O68": [10.04, 4.19, 3.05], "O69": [8.24, 6.74, 2.93], "O70": [0.88, 0.83, 9.75], "O71": [9.0, 8.17, 0.66], "O72": [8.63, 1.03, 7.84], "O73": [10.56, 8.61, 4.11], "O74": [3.9, 8.3, 0.52], "O75": [3.51, 2.04, 3.46], "O76": [5.0, 4.6, 11.41], "O77": [1.57, 5.28, 7.17], "O78": [6.25, 2.41, 9.78], "O79": [0.03, 8.04, 11.41], "O80": [7.87, 0.39, 11.73], "O81": [1.45, 2.37, 7.29], "O82": [3.27, 2.47, 9.64], "O83": [0.79, 8.71, 8.48], "O84": [0.81, 2.84, 4.17], "O85": [2.38, 6.3, 11.37], "O86": [0.66, 8.92, 2.25], "O87": [4.34, 5.53, 1.93], "O88": [7.73, 10.12, 2.48], "O89": [8.55, 4.74, 9.77], "O90": [3.21, 2.45, 0.76], "O91": [10.98, 6.78, 9.23], "O92": [10.46, 10.18, 11.24], "O93": [8.55, 0.73, 3.67], "O94": [9.59, 10.79, 5.82], "O95": [1.53, 11.2, 7.26], "O96": [5.04, 7.38, 10.07], "O97": [10.53, 10.5, 2.21], "O98": [6.37, 6.52, 0.77], "O99": [2.69, 10.86, 2.4], "O100": [8.95, 1.99, 1.43], "O101": [11.03, 6.82, 1.89], "O102": [10.78, 6.1, 4.76], "O103": [10.59, 10.38, 8.38], "O104": [6.18, 2.34, 0.9], "O105": [5.63, 8.85, 7.11], "O106": [10.41, 2.08, 5.74], "O107": [6.72, 9.26, 11.9], "O108": [1.3, 8.08, 5.16], "O109": [3.8, 4.85, 5.26]}}, "gap_in_hse06_ev": 5.37, "gap_in_r2scan_ev": 4.3, "levels": [{"charges": "+2/+1", "above_valence_edge_in_hse06_ev": 3.78, "below_conduction_edge_in_hse06_ev": 1.59, "above_valence_edge_in_r2scan_ev": 2.97}, {"charges": "+1/0", "above_valence_edge_in_hse06_ev": 4.38, "below_conduction_edge_in_hse06_ev": 0.99, "above_valence_edge_in_r2scan_ev": 3.66}, {"charges": "0/−1", "above_valence_edge_in_hse06_ev": 4.38, "below_conduction_edge_in_hse06_ev": 0.98, "above_valence_edge_in_r2scan_ev": 3.63}, {"charges": "−1/−2", "above_valence_edge_in_hse06_ev": 4.66, "below_conduction_edge_in_hse06_ev": 0.71, "above_valence_edge_in_r2scan_ev": 3.93}], "vertical_levels": [{"from_charge": "+2", "to_charge": "+1", "above_valence_edge_in_hse06_ev": 4.94, "below_conduction_edge_in_hse06_ev": 0.43}, {"from_charge": "+1", "to_charge": "+2", "above_valence_edge_in_hse06_ev": 2.53, "below_conduction_edge_in_hse06_ev": 2.83}, {"from_charge": "+1", "to_charge": "0", "above_valence_edge_in_hse06_ev": 5.16, "below_conduction_edge_in_hse06_ev": 0.2}, {"from_charge": "0", "to_charge": "+1", "above_valence_edge_in_hse06_ev": 3.5, "below_conduction_edge_in_hse06_ev": 1.86}, {"from_charge": "−1", "to_charge": "0", "above_valence_edge_in_hse06_ev": 3.24, "below_conduction_edge_in_hse06_ev": 2.12}, {"from_charge": "−1", "to_charge": "−2", "above_valence_edge_in_hse06_ev": 5.32, "below_conduction_edge_in_hse06_ev": 0.04}, {"from_charge": "−2", "to_charge": "−1", "above_valence_edge_in_hse06_ev": 3.96, "below_conduction_edge_in_hse06_ev": 1.41}], "u_by_charge_in_hse06_ev": {"+1": 0.6, "0": 0.0, "−1": 0.28}, "neutral_formation_energy_as_first_relaxed_in_hse06_ev": 6.38, "neutral_formation_energy_as_first_relaxed_in_r2scan_ev": 6.62, "states_in_hse06": [{"charge": "+2", "unpaired_electrons": 0, "lowest_of_the_charges_tried_at_fermi_levels": "below 3.78 eV", "formation_energy_in_hse06_ev": -1.78, "formation_energy_in_r2scan_ev": 0.02, "correction_included_in_hse06_ev": 0.16, "unpaired_electrons_tried_in_either_method": [0], "starts": {"HSE06": 1, "r²SCAN": 9}, "largest_force_ev_per_angstrom": 0.018, "relaxed_positions_of_atoms_that_moved_over_0.15_angstrom": {"Hf10": [10.85, 8.74, 9.58], "Hf14": [8.23, 10.22, 10.93], "La21": [7.8, 6.7, 10.84], "La23": [8.23, 9.7, 7.45], "La31": [8.04, 4.37, 7.39], "La40": [5.84, 6.14, 4.47], "O43": [3.39, 7.21, 7.74], "O44": [3.84, 10.88, 5.33], "O54": [4.02, 7.71, 4.99], "O59": [7.75, 6.09, 5.91], "O63": [5.75, 5.26, 7.79], "O67": [8.71, 8.55, 9.64], "O69": [8.17, 6.74, 3.1], "O71": [9.01, 7.73, 0.78], "O83": [0.62, 8.69, 8.48], "O92": [10.27, 9.98, 11.23], "O96": [5.32, 7.35, 10.11], "O103": [10.45, 10.4, 8.44], "O105": [5.86, 8.71, 7.18], "O106": [10.35, 2.21, 5.66], "O109": [3.93, 4.96, 5.41]}}, {"charge": "+1", "unpaired_electrons": 1, "carriers": "on or beside the defect", "lowest_of_the_charges_tried_at_fermi_levels": "above 3.78 eV and below 4.38 eV", "formation_energy_in_hse06_ev": 2.0, "formation_energy_in_r2scan_ev": 2.99, "correction_included_in_hse06_ev": 0.01, "atoms_with_most_spin": [{"atom": "Hf17", "spin": 0.34, "from_where_the_vacancy_was_made_angstrom": 2.0, "bonds": "O at 1.96, O at 1.98, O at 1.99, O at 2.04 Å"}, {"atom": "La21", "spin": 0.19, "from_where_the_vacancy_was_made_angstrom": 2.4, "bonds": "O at 2.29, O at 2.39, O at 2.41, O at 2.64, O at 2.67, O at 2.78, O at 2.99, O at 3.04 Å"}], "unpaired_electrons_tried_in_either_method": [1], "starts": {"HSE06": 1, "r²SCAN": 16}, "largest_force_ev_per_angstrom": 0.022, "relaxed_positions_of_atoms_that_moved_over_0.15_angstrom": {"La23": [8.23, 9.61, 7.52], "La31": [7.96, 4.49, 7.42], "O63": [5.63, 5.21, 7.71], "O67": [8.84, 8.6, 9.69]}}, {"charge": "0", "unpaired_electrons": 0, "carriers": "on or beside the defect", "lowest_of_the_charges_tried_at_fermi_levels": "above 4.38 eV and below 4.38 eV", "formation_energy_in_hse06_ev": 6.38, "formation_energy_in_r2scan_ev": 6.65, "other_minima": [{"uncorrected_energy_over_this_in_hse06_ev": 0.06, "unpaired_electrons": 2, "carriers": "some trapped elsewhere in the film"}, {"uncorrected_energy_over_this_in_hse06_ev": 0.26, "unpaired_electrons": 0}, {"uncorrected_energy_over_this_in_hse06_ev": 0.64, "unpaired_electrons": 2}], "unpaired_electrons_tried_in_either_method": [0, 2], "starts": {"HSE06": 4, "r²SCAN": 22}, "largest_force_ev_per_angstrom": 0.028}, {"charge": "−1", "unpaired_electrons": 1, "carriers": "on or beside the defect", "lowest_of_the_charges_tried_at_fermi_levels": "above 4.38 eV and below 4.66 eV", "formation_energy_in_hse06_ev": 10.77, "formation_energy_in_r2scan_ev": 10.28, "correction_included_in_hse06_ev": 0.1, "O_atoms_that_moved_over_1.2_angstrom_and_may_have_moved_the_defect": 1, "shortest_new_or_shortened_unbridged_contacts_between_the_films_cations": ["Hf17–Hf20 at 3.54 Å"], "atoms_with_most_spin": [{"atom": "Hf17", "spin": 0.21, "from_where_the_vacancy_was_made_angstrom": 2.3, "bonds": "O at 1.99, O at 2.02, O at 2.04, O at 2.12, Hf at 3.54 Å"}, {"atom": "La32", "spin": 0.19, "from_where_the_vacancy_was_made_angstrom": 5.1, "bonds": "O at 2.25, O at 2.35, O at 2.41, O at 2.75, O at 2.93, O at 3.10 Å"}, {"atom": "La25", "spin": 0.15, "from_where_the_vacancy_was_made_angstrom": 4.5, "bonds": "O at 2.23, O at 2.41, O at 2.45, O at 2.46, O at 2.58, O at 2.67 Å"}], "unpaired_electrons_tried_in_either_method": [1], "starts": {"HSE06": 2, "r²SCAN": 24}, "largest_force_ev_per_angstrom": 0.015, "relaxed_positions_of_atoms_that_moved_over_0.15_angstrom": {"Hf6": [4.21, 6.42, 11.39], "Hf8": [5.96, 4.48, 1.41], "Hf10": [10.88, 8.76, 9.59], "Hf14": [8.27, 10.28, 10.88], "Hf17": [5.05, 7.04, 8.2], "La22": [3.56, 4.05, 7.67], "La23": [8.16, 9.6, 7.42], "La25": [4.88, 9.91, 10.7], "La26": [6.0, 0.95, 7.98], "La29": [5.66, 9.84, 4.72], "La30": [3.2, 8.09, 2.25], "La31": [8.05, 4.23, 7.43], "La32": [3.13, 9.61, 7.21], "La37": [8.29, 2.85, 11.18], "La40": [5.85, 5.91, 4.84], "O42": [7.32, 2.8, 5.74], "O43": [3.77, 5.81, 9.37], "O44": [3.81, 10.87, 5.48], "O47": [5.89, 4.11, 3.36], "O52": [5.49, 8.57, 2.77], "O54": [4.08, 7.53, 4.73], "O59": [7.97, 5.92, 5.92], "O63": [5.73, 5.38, 7.34], "O65": [6.97, 10.66, 9.4], "O67": [8.76, 8.59, 9.63], "O69": [8.12, 6.74, 3.12], "O71": [9.01, 7.72, 0.81], "O72": [8.57, 1.44, 7.75], "O74": [3.93, 8.18, 0.15], "O76": [5.14, 4.5, 11.37], "O79": [-0.12, 7.98, 11.39], "O83": [0.62, 8.76, 8.46], "O85": [2.22, 6.39, 11.45], "O87": [4.14, 5.51, 1.58], "O92": [10.28, 10.02, 11.25], "O96": [5.68, 7.44, 10.08], "O103": [10.38, 10.45, 8.45], "O105": [5.7, 8.63, 7.11], "O107": [6.91, 9.28, 11.85]}}, {"charge": "−2", "unpaired_electrons": 0, "carriers": "on or beside the defect", "lowest_of_the_charges_tried_at_fermi_levels": "above 4.66 eV", "formation_energy_in_hse06_ev": 15.42, "formation_energy_in_r2scan_ev": 14.2, "correction_included_in_hse06_ev": 0.35, "O_atoms_that_moved_over_1.2_angstrom_and_may_have_moved_the_defect": 1, "shortest_new_or_shortened_unbridged_contacts_between_the_films_cations": ["Hf17–Hf20 at 3.57 Å"], "unpaired_electrons_tried_in_either_method": [0], "starts": {"HSE06": 2, "r²SCAN": 29}, "largest_force_ev_per_angstrom": 0.022, "relaxed_positions_of_atoms_that_moved_over_0.15_angstrom": {"Hf6": [4.21, 6.42, 11.36], "Hf8": [5.96, 4.5, 1.42], "Hf10": [10.89, 8.76, 9.59], "Hf14": [8.25, 10.28, 10.88], "Hf17": [5.02, 7.08, 8.23], "La21": [7.86, 6.76, 10.84], "La22": [3.57, 4.07, 7.65], "La23": [8.14, 9.58, 7.42], "La25": [4.85, 9.87, 10.67], "La26": [5.97, 0.93, 7.99], "La29": [5.6, 9.8, 4.79], "La30": [3.22, 8.06, 2.26], "La31": [8.0, 4.23, 7.44], "La32": [3.0, 9.58, 7.29], "La37": [8.29, 2.86, 11.18], "La40": [5.82, 5.91, 4.89], "O42": [7.34, 2.8, 5.72], "O43": [3.79, 5.74, 9.38], "O44": [3.77, 10.85, 5.54], "O47": [5.89, 4.12, 3.38], "O52": [5.5, 8.59, 2.8], "O54": [4.05, 7.52, 4.69], "O59": [7.98, 5.91, 5.92], "O61": [3.84, 11.23, 8.87], "O63": [5.71, 5.35, 7.32], "O65": [6.96, 10.64, 9.38], "O67": [8.76, 8.59, 9.63], "O69": [8.14, 6.73, 3.12], "O71": [9.02, 7.73, 0.83], "O72": [8.56, 1.44, 7.76], "O74": [3.99, 8.16, 0.19], "O76": [5.15, 4.51, 11.39], "O79": [-0.12, 7.99, 11.39], "O83": [0.62, 8.77, 8.44], "O85": [2.22, 6.4, 11.45], "O87": [4.14, 5.52, 1.59], "O88": [7.86, 10.12, 2.36], "O92": [10.26, 10.03, 11.26], "O95": [1.39, 11.31, 7.31], "O96": [5.73, 7.37, 10.08], "O103": [10.38, 10.46, 8.45], "O105": [5.79, 8.56, 7.06], "O107": [6.91, 9.26, 11.84]}}]}